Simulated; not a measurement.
{"formula": "Cs2AgF4", "space_group": "Cmce", "property": "relaxed structure and ground state", "method": {"name": "r²SCAN", "program": "dft", "in_general": "The crystal is relaxed with density functional theory in a plane-wave PAW code, using r²SCAN, a meta-GGA functional, with spin. DFT starts from a learned potential's guess (PET-MAD or PET-OMat) where that lies near the starting structure, and from the starting structure too where the guess goes far. A few collinear magnetic orders are tried wherever a moment survives, and the relaxation keeps the starting symmetry unless such an order lowers it. All this is at 0 K, for perfectly ordered crystals, without zero-point energy, spin–orbit coupling, a Hubbard U or long-range dispersion forces.", "caveats": ["An early structure has it in I4/mmm. This is the accepted orthorhombic one, with long and short Ag–F bonds in each layer."]}, "values": {"volume_Å3_per_atom": 21.26, "density_g_per_cm3": 5.02, "formation_energy_eV_per_atom": -2.323, "cohesive_energy_eV_per_atom": 3.43, "band_gap_eV": 0.76, "least_direct_gap_eV": 1.31, "magnetic_order": "ferromagnetic", "net_spin_moment_μB_per_formula_unit": 1.0, "largest_atomic_spin_moment_μB": 0.56}, "structure": {"cell": {"a": 14.309, "b": 6.45, "c": 6.45}, "sites": [["Cs", "8d", 0.3571, 0, 0], ["Ag", "4a", 0, 0, 0], ["F", "8d", 0.1491, 0, 0], ["F", "8f", 0, 0.2307, 0.2307]], "relaxed_in": "r²SCAN", "starting_structure": "a calculated one from the Materials Project", "before_relaxation": {"space_group": "Cmce", "cell": {"a": 14.291, "b": 6.435, "c": 6.434}, "sites": [["Cs", "8d", 0.3566, 0, 0], ["Ag", "4a", 0, 0, 0], ["F", "8d", 0.1494, 0, 0], ["F", "8f", 0, 0.2325, 0.2307]]}}, "notes_on_the_results": {"notes": ["Relaxed Cs₂AgF₄: space group Cmce, 14 atoms in the primitive cell, 21.26 Å³ per atom, 5.02 g/cm³", "Neighbours: Cs has 9 F (1 at 2.98, 4 at 3.07 and 4 at 3.23 Å). Ag has 6 F (2 at 2.10, 2 at 2.13 and 2 at 2.46 Å) [AgF₆ octahedron, uneven bonds]. F1 has 1 Ag at 2.13 Å and 5 Cs (1 at 2.98 and 4 at 3.23 Å). F2 has 2 Ag at 2.10 and 2.46 Å (180° apart) and 4 Cs at 3.07 Å. The shortest Cs–Ag distance is 3.82 Å.", "DFT ends in this structure both from the starting structure and from a learned potential's guess.", "Formation energy: −2.323 eV per atom, from bcc Cs (space group Im-3m), fcc Ag (space group Fm-3m) and F₂ molecules.", "Magnetism: undecided, since the lowest states are too close to rank with confidence. One has opposed spins and no net moment, and the results here are for another, which is ferromagnetic, with a net moment of 1.00 μB per formula unit (μ₀M = 0.078 T). The pairs that F bridges at over 140° are Ag–F–Ag at 4.56 Å (180°). The moments within atomic spheres, whose radii are about 0.4 of each atom's shortest bond and so grow with it, are Ag 0.56, F1 0.11, F2 0.11 μB.", "This is the lowest state found from ten collinear starts. On the structure relaxed from parallel spins, rougher runs with fewer k-points give the states these energies in meV per Ag, by the share of Ag–Ag pairs that are opposed: parallel, 0; none at 4.56 Å and all at 7.85 Å, +0.1; 1/4 at 4.56 Å and 1/4 at 7.85 Å, +4.0; half at 4.56 Å and half at 7.85 Å, +7.9; all at 4.56 Å and all at 7.85 Å, +26. With the full k-points, and relaxed only where that promised a gain, the best other state lies 0.1 meV per Ag higher. In the rougher runs, an opposed order at +4.0 meV per Ag has a gap in r²SCAN that is 0.12 eV wider than parallel spins'. The list leaves out further states, from +7.9 up.", "Band gap (r²SCAN): 0.76 eV, from the top of the valence bands at Γ in the majority spin to the bottom of the conduction bands at the zone-boundary point k = (1, 0, 0.5) in the other. The least direct gap within one spin is 1.31 eV, at a point near k = (0, 0.2, 0.24). Here k is in the reciprocal axes of the conventional cell."]}, "run_times": {"this_calculation": ["r²SCAN single point, 10 runs: from 9 s (14 atoms, 36 k-points, spin-polarised, light settings) to 30 s (28 atoms, 18 k-points, spin-polarised, light settings) on 4 vCPUs, summing to 3.0 min.", "r²SCAN single point, 8 runs (spin-polarised): from 10 s (28 atoms, 18 k-points, light settings) to 18 s (56 atoms, 16 k-points, light settings) on 16 vCPUs, summing to 1.9 min.", "r²SCAN relaxation, 2 runs (14 atoms, spin-polarised): 7 s (36 k-points, 2 steps) and 14 s (72 k-points, 8 steps) on 16 vCPUs (Intel Xeon).", "r²SCAN single point with band energies, 4 runs (14 atoms, 128 k-points, spin-polarised): from 9 s (bands at 45 k-points) to 25 s (bands at 97 k-points) on 16 vCPUs, summing to 57 s.", "Together these used 62 vCPU-minutes."]}}